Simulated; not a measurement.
{"formula": "ScVFe", "space_group": "Imma", "property": "orbital make-up of the electronic states", "method": {"name": "r²SCAN, with Löwdin's projections of the states", "program": "our DFT code", "known_error": "In our tests on 61 crystals, our DFT code and VASP agreed within 0.05 eV on a centre and 1 point on a share nine times in ten, but another choice of orbitals often changes a share by 10 to 60% of itself, and typically moves a centre by 0.1 eV, or by 0.3 for an early metal's d and 0.7 for a metal's p."}, "notes": ["Our DFT code projects the states on free atoms' orbitals, made orthogonal by Löwdin's method, and our own script averages over energy, so counts and shares are approximate.", "A shell's centre is the mean energy of the middle 80% of its filled states, over all its element's atoms, and its marks are the means around their 10% and 90% points. Its count includes its share of the bonds, so a formally empty shell has one too.", "Energies are from the Fermi level, and states are counted down to −12 eV, or −17 for Sc 3d and V 3d. A shell may have gaps between its marks, so its centre is a mean and needn't be a level. Weight in a distant band can pull a mark far out, and the centre too.", "Densities of states are of both spins, and are converged to about 5%, except beside narrow peaks and in dips. Those at the Fermi level are averaged over about 0.1 eV, so beside a steep edge they take in its tail.", "The rest of the states lies in shells that aren't named, such as most elements' outer s, or in no orbital, as between the atoms. Most metals' empty p shells aren't projected on, so their neighbours' counts and shares take in part of that weight.", "The d shell of Sc is wide enough to take in part of the neighbours' states, so its weight in the filled states and at the Fermi level can be too high.", "The remaining notes are on the crystal's structure and ground state.", "r²SCAN puts the magnetic metals Cr, Fe and Co too low in energy beside many of their compounds, so one that has been made can seem unstable, most of all where that element is among its competing phases.", "r²SCAN can give a metal moments that are too large, or that the real one lacks, and can choose the wrong order."], "structure": {"cell": {"a": 5.142, "b": 5.183, "c": 7.148}, "sites": [["Sc", "4e", 0, 0.25, 0.628], ["V", "4c", 0.25, 0.25, 0.25], ["Fe", "4a", 0, 0, 0]], "relaxed_in": "r²SCAN", "starting_structure": "a calculated one from the Alexandria database"}, "values": {"filled_shells": {"Sc 3d": {"electrons_per_atom": 1.9, "centre_eV": -1.38, "lower_mark_eV": -3.4, "upper_mark_eV": -0.3}, "V 3d": {"electrons_per_atom": 4.0, "centre_eV": -1.58, "lower_mark_eV": -3.2, "upper_mark_eV": -0.4}, "Fe 3d": {"electrons_per_atom": 6.7, "centre_eV": -2.48, "lower_mark_eV": -3.6, "upper_mark_eV": -0.7}}, "states_at_the_fermi_level_per_eV_per_atom": 0.51, "mean_states_per_eV_per_atom_in_ranges_from_the_fermi_level": {"−1.5 to 0 eV": 1.29, "−0.3 to 0 eV": 0.64, "0 to 0.3 eV": 0.52, "0 to 1.5 eV": 1.13}, "shares_at_the_fermi_level_percent": {"V 3d": 35, "Sc 3d": 26, "Fe 3d": 23, "the rest": 15}, "states_at_the_fermi_level_per_eV_per_atom_of_its_element": {"Sc 3d": 0.4, "V 3d": 0.54, "Fe 3d": 0.36}}, "ground_state": {"method": "r²SCAN", "program": "our DFT code", "energy_above_hull_meV_per_atom": 39, "magnetic_order": "ferrimagnetic"}, "notes_on_the_results": {"notes": ["Within 1.5 eV of the Fermi level the density of states, per eV and atom and averaged over about 0.1 eV, is highest (1.75) at −0.70 eV. It stays above half of that from −1.78 to −0.28 eV, which reaches beyond those 1.5 eV. Within 1.5 eV of the Fermi level it is lowest (0.50) at +0.05 eV."]}, "run_times": {"this_property": ["Our DFT code, r²SCAN single point with density of states (6 atoms, 10×10×10 k-mesh, 18×18×18 k-mesh for the density of states, spin-polarised): 47 s on 16 vCPUs (AMD EPYC)."]}}